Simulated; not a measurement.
{"material": "amorphous BeSiO₃ on SiGe", "family": "amorphous insulators on silicon, germanium and other cubic channels", "design": {"channel": "SiGe", "host": "Be", "guest": "Si", "share": 0.5, "nitrogen": 0}, "what": "one cell of amorphous BeSiO₃", "formula": "Be26O78Si26", "method": "Quenched from the melt with the learned potential PET-MAD, which also gave the vibrations, and relaxed with its cell in r²SCAN (our DFT code). The gap with vibrations is from one snapshot, so its difference from the gap at rest is noisy. A gap is at Γ. It passes over one filled level for every 20 anions, and up to as many empty ones that are spread over fewer than ten atoms. The optical permittivity is from r²SCAN in VASP.", "check_against_measurements": {"summary": "This method failed its check, against internal photoemission from one group on 12 channels and photoemission from seven groups on silicon. Between channels, a change in the insulator's conduction edge over the channel's valence edge was 0.68 eV off (root mean square), where 0.5 was allowed and predicting no change gives 0.70. A change of insulator was 0.69 eV off for electrons, against 0.64, and 0.87 for holes, against 0.92. Without silica, both were about twice as far off as predicting no change. Against internal photoemission, the conduction edges of insulators other than silica lay 0.5 eV too low on silicon, on average, and 0.5 eV too high on germanium. Barriers for holes were 0.7 eV too high on average, and Al₂O₃'s and HfO₂'s on silicon 0.9 to 2.3 eV too high. Nine of the alloy channels weren't compared, SiGe among them. The channel's gap, which the barrier for electrons subtracts, is unchecked, as are the density, the permittivity and the bonds.", "properties": {}}, "caveats": ["By our own rule, a cell is partly crystallised if its cations' strongest Bragg peak is over half a perfect crystal's. Glassy ones have 0.15 to 0.4 of it, and some lie between.", "The hybrid's gaps of these glasses can miss those of real films by about 2 eV either way. Silica's is 9.9 eV against a measured 8.9 (Afanas'ev and Stesmans, 2000)."], "quench_ps": 14.1, "partly_crystallised": false, "density_g_cm3": 2.234, "optical_permittivity_zz": 2.275, "gap_ev": {"r2scan": 5.462, "hse06": 6.614, "dielectric_dependent_pbe0": 9.3, "dielectric_dependent_pbe0_with_vibrations": 9.043}, "cations": {"Be": {"anions_around": 3.385, "median_bond_angstrom": 1.59}, "Si": {"anions_around": 4.038, "median_bond_angstrom": 1.626}}, "largest_force_left_ev_angstrom": 0.018, "structure_from_learned_potential": {"lattice_angstrom": [[11.856, 0.0, 0.0], [0.0, 11.856, 0.0], [0.0, 0.0, 11.856]], "sites_fractional": [["O", 0.4249, 0.2063, 0.2342], ["Be", 0.1453, 0.2504, 0.8888], ["Be", 0.3823, 0.5234, 0.4184], ["O", 0.1297, 0.1722, 0.4024], ["O", 0.5825, 0.5391, 0.9334], ["O", 0.2544, 0.7286, 0.697], ["O", 0.3819, 0.6655, 0.1477], ["O", 0.2083, 0.7758, 0.315], ["Be", 0.7746, 0.5362, 0.7803], ["O", 0.7926, 0.25, 0.3882], ["Be", 0.8662, 0.2272, 0.6255], ["O", 0.0613, 0.397, 0.1363], ["O", 0.7211, 0.806, 0.8863], ["Si", 0.1594, 0.6581, 0.6314], ["O", 0.0346, 0.7092, 0.6828], ["O", 0.9645, 0.2457, 0.5361], ["O", 0.5208, 0.848, 0.2368], ["O", 0.2894, 0.5724, 0.3415], ["Be", 0.9952, 0.7489, 0.0195], ["O", 0.1528, 0.1234, 0.6118], ["O", 0.5342, 0.3487, 0.6318], ["O", 0.1601, 0.3384, 0.5533], ["Si", 0.8481, 0.5427, 0.3625], ["O", 0.959, 0.515, 0.748], ["O", 0.5832, 0.8675, 0.4563], ["Be", 0.9306, 0.7679, 0.4174], ["O", 0.8901, 0.1226, 0.7089], ["O", 0.757, 0.6881, 0.0878], ["Be", 0.9749, 0.8388, 0.6415], ["Si", 0.1168, 0.0555, 0.1488], ["Be", 0.0398, 0.897, 0.4397], ["Si", 0.7612, 0.8082, 0.0222], ["O", 0.8257, 0.6678, 0.757], ["O", 0.7174, 0.5832, 0.3125], ["Si", 0.4595, 0.5141, 0.88], ["O", 0.6957, 0.905, 0.0851], ["Be", 0.7363, 0.3483, 0.4641], ["Si", 0.167, 0.9877, 0.6078], ["O", 0.3674, 0.9996, 0.9633], ["Be", 0.3437, 0.18, 0.1417], ["O", 0.4037, 0.838, 0.8187], ["O", 0.6022, 0.6519, 0.4979], ["Si", 0.9623, 0.6472, 0.7861], ["Be", 0.0583, 0.2081, 0.3063], ["Si", 0.1016, 0.2175, 0.5246], ["O", 0.1707, 0.5292, 0.6721], ["O", 0.8987, 0.8456, 0.0139], ["Si", 0.9469, 0.382, 0.209], ["O", 0.666, 0.7947, 0.6603], ["Be", 0.2537, 0.8927, 0.3828], ["O", 0.1962, 0.1295, 0.8878], ["O", 0.1579, 0.6743, 0.5001], ["O", 0.2022, 0.5567, 0.0519], ["Si", 0.6672, 0.2142, 0.9034], ["O", 0.4499, 0.7849, 0.6091], ["Be", 0.213, 0.665, 0.3872], ["Si", 0.5403, 0.1364, 0.2251], ["Be", 0.4765, 0.0959, 0.995], ["Si", 0.9047, 0.175, 0.8407], ["Si", 0.6637, 0.3563, 0.6759], ["O", 0.8995, 0.6502, 0.4169], ["Si", 0.6863, 0.465, 0.9784], ["O", 0.0687, 0.7504, 0.1262], ["O", 0.1149, 0.3439, 0.7724], ["O", 0.6662, 0.3234, 0.9967], ["O", 0.7931, 0.1615, 0.9181], ["O", 0.5719, 0.1249, 0.916], ["O", 0.4849, 0.8343, 0.0352], ["O", 0.8353, 0.3082, 0.1712], ["Be", 0.7674, 0.2364, 0.2684], ["Si", 0.1299, 0.4403, 0.027], ["O", 0.0623, 0.0069, 0.0321], ["O", 0.7024, 0.4835, 0.6943], ["O", 0.6621, 0.2832, 0.7892], ["O", 0.0293, 0.1374, 0.2066], ["Be", 0.9381, 0.9954, 0.7368], ["O", 0.9937, 0.3217, 0.3227], ["O", 0.6339, 0.4289, 0.4427], ["O", 0.897, 0.3107, 0.7844], ["O", 0.4621, 0.5293, 0.7447], ["O", 0.9496, 0.8481, 0.5156], ["O", 0.056, 0.9426, 0.6762], ["O", 0.0167, 0.2116, 0.9173], ["O", 0.1588, 0.9369, 0.4751], ["O", 0.8512, 0.4365, 0.446], ["Si", 0.3509, 0.8248, 0.6941], ["O", 0.376, 0.6103, 0.9283], ["Si", 0.5059, 0.9222, 0.3549], ["O", 0.1531, 0.946, 0.2224], ["Be", 0.9537, 0.9573, 0.9781], ["Be", 0.3859, 0.601, 0.2609], ["O", 0.211, 0.3398, 0.9775], ["O", 0.234, 0.1151, 0.1155], ["Be", 0.9071, 0.3104, 0.4254], ["O", 0.381, 0.1975, 0.0134], ["O", 0.792, 0.495, 0.9028], ["O", 0.6508, 0.2235, 0.2076], ["O", 0.4881, 0.5576, 0.3331], ["O", 0.5264, 0.0513, 0.116], ["Si", 0.1023, 0.8191, 0.2351], ["Be", 0.2844, 0.1023, 0.979], ["Be", 0.4597, 0.7769, 0.1487], ["O", 0.004, 0.6863, 0.9057], ["Si", 0.9923, 0.402, 0.8167], ["O", 0.0287, 0.453, 0.937], ["Be", 0.5726, 0.9242, 0.1112], ["Be", 0.7366, 0.5898, 0.1672], ["Be", 0.0759, 0.0866, 0.9213], ["O", 0.9586, 0.0258, 0.8659], ["O", 0.2862, 0.9411, 0.6561], ["O", 0.3233, 0.3652, 0.7007], ["Si", 0.762, 0.7945, 0.7574], ["Be", 0.3441, 0.3124, 0.9663], ["O", 0.375, 0.9212, 0.388], ["O", 0.6968, 0.4747, 0.1168], ["Si", 0.5764, 0.7739, 0.5564], ["O", 0.4244, 0.3929, 0.9206], ["Si", 0.432, 0.4349, 0.6495], ["O", 0.5587, 0.0478, 0.3297], ["Si", 0.2999, 0.6521, 0.0308], ["O", 0.2758, 0.7844, 0.9981], ["Be", 0.7051, 0.3304, 0.1276], ["Si", 0.3808, 0.8659, 0.9501], ["O", 0.9998, 0.8383, 0.3259], ["O", 0.8681, 0.8751, 0.7231], ["Si", 0.6085, 0.5527, 0.4023], ["Si", 0.1961, 0.3958, 0.6697], ["O", 0.3904, 0.4939, 0.5365], ["O", 0.9019, 0.5098, 0.2385], ["O", 0.7517, 0.2915, 0.5913]]}, "structure_after_r2scan": {"lattice_angstrom": [[11.814, -0.08, -0.085], [-0.08, 11.671, -0.072], [-0.085, -0.072, 11.929]], "sites_fractional": [["O", 0.4241, 0.2106, 0.2381], ["Be", 0.1455, 0.2512, 0.8884], ["Be", 0.3804, 0.5197, 0.416], ["O", 0.1307, 0.1713, 0.403], ["O", 0.5833, 0.5402, 0.9313], ["O", 0.2532, 0.7365, 0.6899], ["O", 0.3843, 0.6658, 0.1491], ["O", 0.2052, 0.7726, 0.3182], ["Be", 0.776, 0.5343, 0.7828], ["O", 0.7903, 0.2472, 0.3851], ["Be", 0.8625, 0.2173, 0.6177], ["O", 0.0624, 0.3968, 0.1385], ["O", 0.7212, 0.8081, 0.885], ["Si", 0.1582, 0.658, 0.6293], ["O", 0.0335, 0.7099, 0.6785], ["O", 0.9609, 0.2381, 0.5317], ["O", 0.5274, 0.8496, 0.237], ["O", 0.2872, 0.5679, 0.3388], ["Be", 0.9949, 0.7487, 0.0187], ["O", 0.1544, 0.128, 0.6126], ["O", 0.5319, 0.3448, 0.6298], ["O", 0.1502, 0.3449, 0.5539], ["Si", 0.8465, 0.544, 0.3649], ["O", 0.9604, 0.5148, 0.7489], ["O", 0.5865, 0.8701, 0.4571], ["Be", 0.9257, 0.7749, 0.417], ["O", 0.891, 0.1212, 0.7082], ["O", 0.7492, 0.6919, 0.089], ["Be", 0.977, 0.8396, 0.6387], ["Si", 0.1173, 0.0543, 0.1494], ["Be", 0.0419, 0.9006, 0.4396], ["Si", 0.7592, 0.8114, 0.0215], ["O", 0.8261, 0.667, 0.7573], ["O", 0.715, 0.5811, 0.3114], ["Si", 0.4596, 0.5133, 0.8764], ["O", 0.6978, 0.9131, 0.0828], ["Be", 0.7344, 0.3453, 0.4625], ["Si", 0.1716, 0.9906, 0.6104], ["O", 0.3662, 0.9997, 0.9656], ["Be", 0.3439, 0.1838, 0.1435], ["O", 0.4059, 0.8372, 0.8197], ["O", 0.6009, 0.6517, 0.4969], ["Si", 0.9642, 0.6499, 0.7838], ["Be", 0.0581, 0.2063, 0.3074], ["Si", 0.0996, 0.2178, 0.5237], ["O", 0.1734, 0.5324, 0.6806], ["O", 0.8979, 0.8449, 0.0146], ["Si", 0.9489, 0.3838, 0.2117], ["O", 0.6671, 0.7959, 0.6604], ["Be", 0.2559, 0.8901, 0.3861], ["O", 0.1967, 0.1294, 0.8879], ["O", 0.1538, 0.6637, 0.4981], ["O", 0.2037, 0.5574, 0.0575], ["Si", 0.6668, 0.209, 0.9009], ["O", 0.4517, 0.7893, 0.6086], ["Be", 0.209, 0.6584, 0.3863], ["Si", 0.5392, 0.1407, 0.2279], ["Be", 0.4751, 0.096, 0.9981], ["Si", 0.9039, 0.1744, 0.8409], ["Si", 0.6624, 0.3487, 0.6746], ["O", 0.8906, 0.6561, 0.4234], ["Si", 0.6874, 0.4667, 0.9773], ["O", 0.065, 0.7462, 0.1278], ["O", 0.1144, 0.3433, 0.7742], ["O", 0.6687, 0.3225, 0.9917], ["O", 0.7924, 0.1554, 0.9164], ["O", 0.5699, 0.1196, 0.9185], ["O", 0.4872, 0.8341, 0.0358], ["O", 0.8358, 0.3097, 0.1704], ["Be", 0.767, 0.238, 0.2651], ["Si", 0.1304, 0.4401, 0.0303], ["O", 0.064, 0.0052, 0.0312], ["O", 0.7029, 0.4773, 0.6981], ["O", 0.6598, 0.2697, 0.7832], ["O", 0.0286, 0.1351, 0.2066], ["Be", 0.9423, 0.9947, 0.7364], ["O", 0.9942, 0.3212, 0.3242], ["O", 0.6316, 0.4253, 0.4406], ["O", 0.8936, 0.3117, 0.7912], ["O", 0.4605, 0.53, 0.7423], ["O", 0.9499, 0.8566, 0.5145], ["O", 0.0615, 0.943, 0.6779], ["O", 0.0174, 0.2128, 0.9191], ["O", 0.1634, 0.9358, 0.4786], ["O", 0.8506, 0.436, 0.4464], ["Si", 0.3545, 0.8302, 0.6937], ["O", 0.3757, 0.607, 0.9297], ["Si", 0.5095, 0.9238, 0.3552], ["O", 0.155, 0.9444, 0.2217], ["Be", 0.9541, 0.9562, 0.9764], ["Be", 0.3834, 0.5992, 0.2607], ["O", 0.2124, 0.3411, 0.9792], ["O", 0.2337, 0.1174, 0.1163], ["Be", 0.9055, 0.3086, 0.4239], ["O", 0.3824, 0.2, 0.0175], ["O", 0.7942, 0.4992, 0.9058], ["O", 0.6491, 0.2286, 0.205], ["O", 0.4862, 0.5551, 0.3316], ["O", 0.5236, 0.0532, 0.1194], ["Si", 0.1006, 0.8169, 0.2366], ["Be", 0.2834, 0.1028, 0.981], ["Be", 0.4649, 0.7766, 0.1489], ["O", 0.0088, 0.6924, 0.902], ["Si", 0.9928, 0.4026, 0.8196], ["O", 0.0302, 0.4558, 0.9395], ["Be", 0.5749, 0.9274, 0.1122], ["Be", 0.7291, 0.5936, 0.1683], ["Be", 0.0765, 0.0869, 0.9227], ["O", 0.9595, 0.0245, 0.8653], ["O", 0.2935, 0.9505, 0.6592], ["O", 0.3212, 0.3611, 0.6961], ["Si", 0.7635, 0.7951, 0.7575], ["Be", 0.3449, 0.3128, 0.966], ["O", 0.3781, 0.9191, 0.3853], ["O", 0.6955, 0.4752, 0.1154], ["Si", 0.5772, 0.7759, 0.556], ["O", 0.4255, 0.3884, 0.9122], ["Si", 0.4303, 0.4326, 0.6463], ["O", 0.5608, 0.0527, 0.3318], ["Si", 0.3023, 0.6515, 0.0319], ["O", 0.2763, 0.7838, 0.9974], ["Be", 0.7053, 0.331, 0.1243], ["Si", 0.3824, 0.8649, 0.9502], ["O", 0.999, 0.8401, 0.326], ["O", 0.8713, 0.8742, 0.7217], ["Si", 0.6069, 0.5506, 0.4012], ["Si", 0.1936, 0.3966, 0.6717], ["O", 0.3896, 0.4922, 0.5339], ["O", 0.9069, 0.513, 0.2449], ["O", 0.7494, 0.2856, 0.5883]]}, "run_times": ["r²SCAN and HSE06 on the channel's crystal in our DFT code (8 atoms): 40 s on 16 vCPUs (AMD EPYC).", "melt, quench and vibrations of the glass with PET-MAD, 6 runs (130 atoms): 3,384 to 3,526 s each on 4 vCPUs (AMD EPYC).", "r²SCAN relaxation of the glass in our DFT code, 6 runs (130 atoms): 120 to 765 s each on 16 vCPUs (AMD EPYC, Intel Xeon).", "levels of the glass in our DFT code, once with HSE06 and twice with dielectric-dependent PBE0, 6 runs (130 atoms): 273 to 659 s each on 16 vCPUs (AMD EPYC, Intel Xeon).", "melt and quench of the insulator on the channel with PET-MAD, 10 runs (254 atoms): 1,217 to 1,879 s each on 16 vCPUs (AMD EPYC).", "r²SCAN relaxation of the stack in our DFT code, 10 runs (254 atoms): 165 to 442 s each on 16 vCPUs (AMD EPYC, Intel Xeon)."]}